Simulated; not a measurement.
{"formula": "K5Na(S2O6)2Cl2", "space_group": "P4/mnc", "property": "dielectric response", "method": {"name": "r²SCAN perturbation theory, at 0 K", "program": "dft", "known_error": "In our tests against measurements, in r²SCAN, electronic permittivities of main-group and closed-shell compounds were typically 4% too high (65 crystals)."}, "notes": ["The indices and the reflectance, at normal incidence, hold well below the gap and above the vibrations, and the polarisability is by Clausius and Mossotti's relation. A single permittivity is a mean over directions, and the single index and the reflectance follow from the mean electronic permittivity. The principal indices are listed lowest first, and the birefringence is their spread.", "Tensors have x along a and y in the plane of a and b, and a Born tensor is that of the atom at its site's listed position, with a row for each direction of the field. An element's sites are numbered in the structure's order.", "The listed frequencies are harmonic, at Γ and transverse, with each degenerate set given once, and a negative one is imaginary. Stability away from Γ wasn't calculated.", "The remaining notes are on the crystal's structure and ground state.", "The gap in r²SCAN is typically 20 to 30% too narrow, by our tests."], "structure": {"cell": {"a": 8.511, "c": 11.563}, "sites": [["K", "2a", 0, 0, 0], ["K", "8g", 0.1843, 0.6843, 0.25], ["Na", "2b", 0, 0, 0.5], ["S", "8h", 0.1039, 0.4288, 0], ["Cl", "4e", 0, 0, 0.2644], ["O", "8h", 0.2299, 0.5451, 0], ["O", "16i", 0.0926, 0.3355, 0.1058]], "relaxed_in": "r²SCAN", "starting_structure": "a calculated one from the Materials Project"}, "values": {"static_permittivity": null, "electronic_permittivity": 2.34, "ionic_permittivity": null, "refractive_index": 1.53, "principal_refractive_indices": [1.517, 1.534, 1.534], "birefringence": 0.017, "reflectance_below_the_gap": 0.044, "electronic_polarisability_Å3_per_formula_unit": 30.8, "static_permittivity_tensor": null, "electronic_permittivity_tensor": [[2.35, 0, 0], [0, 2.35, 0], [0, 0, 2.3]], "born_charges_e": [{"site": "K1", "mean": 1.18, "tensor": [[1.2, -0.06, 0], [0.06, 1.2, 0], [0, 0, 1.15]]}, {"site": "K2", "mean": 1.2, "tensor": [[1.18, 0.04, -0.02], [0.04, 1.18, 0.02], [0.04, -0.04, 1.26]]}, {"site": "Na", "mean": 1.16, "tensor": [[1.16, 0.09, 0], [-0.09, 1.16, 0], [0, 0, 1.14]]}, {"site": "S", "mean": 2.67, "tensor": [[2.64, 0.17, 0], [0.04, 2.65, 0], [0, 0, 2.73]]}, {"site": "Cl", "mean": -1.08, "tensor": [[-1.08, 0.03, 0], [-0.03, -1.08, 0], [0, 0, -1.08]]}, {"site": "O1", "mean": -1.31, "tensor": [[-1.89, -0.59, 0], [-0.34, -1.17, 0], [0, 0, -0.86]]}, {"site": "O2", "mean": -1.31, "tensor": [[-0.98, 0.18, -0.15], [0.11, -1.36, 0.64], [-0.02, 0.56, -1.58]]}], "infrared_active_frequencies_cm-1": [33, 43, 50, 56, 75, 78, 84, 106, 106, 111, 112, 130, 148, 163, 175, 186, 186, 210, 212, 273, 273, 500, 504, 504, 566, 571, 984, 988, 1225, 1247, 1252], "permittivity_that_each_adds": null, "other_optical_frequencies_cm-1": [-44, 30, 51, 59, 67, 73, 75, 77, 77, 82, 83, 84, 84, 87, 88, 90, 97, 99, 102, 108, 109, 110, 118, 121, 124, 127, 137, 143, 148, 163, 165, 168, 179, 211, 213, 213, 226, 281, 282, 283, 288, 320, 321, 335, 335, 342, 343, 498, 499, 504, 532, 532, 537, 537, 540, 542, 694, 694, 696, 697, 1091, 1091, 1091, 1091, 1204, 1216, 1219, 1220, 1224, 1230, 1234, 1236, 1275], "highest_polar_longitudinal_frequency_cm-1": 1272}, "ground_state": {"method": "r²SCAN", "program": "dft", "energy_above_hull_meV_per_atom": 18, "magnetic_order": "none"}, "notes_on_the_results": {"notes": ["The static permittivity is too unsure to count as a result. A vibration at Γ is imaginary, at 44i cm⁻¹, so in r²SCAN the crystal would distort, unless zero-point motion or heat holds it. The ions' response holds only at a minimum. Moving the atoms along the vibration at 44i cm⁻¹ would lower the space group to C2/c or P2_1/c, or further, depending on how its components are combined. As calculated, the static permittivity would be 8.78 in the plane of a and b and 6.04 along c, with a mean of 7.87.", "The lowest optical vibration's kinetic energy is 90% O, and the highest one's 56% O and 43% S.", "By site, the lowest vibration's kinetic energy is 83% O2.", "The structure's symmetry forbids piezoelectricity."]}, "run_times": {"this_property": ["r²SCAN DFPT Γ-point phonons, permittivity and Born charges with their ground state (48 atoms, 18 k-points, further k-points of its own for the field's response): 5.8 min on 16 vCPUs (Intel Xeon)."]}}